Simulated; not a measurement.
{"formula": "AgMo(SO4)2", "space_group": "C2/m", "property": "lattice thermal conductivity", "of": {"temperature_K": 600}, "method": {"name": "the phonons' Boltzmann equation with three-phonon, four-phonon and isotope scattering but none by spins, and wave-like tunnelling between branches, on forces from r²SCAN+U", "program": "The DFT code, phono3py 4.13 and FourPhonon 1.3, with our own scripts for the force constants", "known_error": "In our tests near 300 K, some in PBEsol, crystals that were too anharmonic for this method or had imaginary modes came out at 0.3 to 4 times the measured value."}, "notes": ["The crystal is taken as perfectly ordered, and any mixing of its elements on one kind of site, as in a solid solution, would usually lower the conductivity, and greatly if their masses differ widely.", "The forces are those of the ferromagnetic state that was calculated, at 0 K. Heat that the spins carry is left out, and so is their scattering of phonons. That scattering would lower the lattice's part, above all where the spins are disordered. In our test at 300 K, MnF₂, MnO and MnTe, and NiO and Fe₂O₃ with a U, came out at 0.7 to 1.4 times their measured conductivities, but Cr₂O₃ at 3.4 times.", "An element's sites are numbered in the order in which the structure lists them.", "Wavevectors q are in the reciprocal axes of the conventional cell.", "The remaining notes are on the crystal's structure and ground state.", "The gap in r²SCAN+U may be too narrow, but a U on Mo or W can also open a gap in a crystal that is really a metal.", "r²SCAN+U can choose the wrong magnetic order, or give one to a crystal that really has none."], "caution": "Some of these results are doubtful; see the notes after them.", "values": {"conductivity_W_per_m_K": null}, "structure": {"cell": {"a": 8.202, "b": 5.314, "c": 7.383, "beta": 90.06}, "sites": [["Ag", "2a", 0, 0, 0], ["Mo", "2c", 0, 0, 0.5], ["S", "4i", 0.3588, 0, 0.7225], ["O", "4i", 0.2504, 0, 0.5619], ["O", "4i", 0.2762, 0, 0.8947], ["O", "8j", 0.0334, 0.2725, 0.2914]], "relaxed_in": "r²SCAN+U (U = 2.7 eV on Mo)", "starting_structure": "a calculated one from the Alexandria database"}, "ground_state": {"method": "r²SCAN+U", "program": "dft", "energy_above_hull_meV_per_atom": 0, "magnetic_order": "ferromagnetic", "kind_of_order_is_decided_in_this_method": false}, "notes_on_the_results": {"notes": ["The conductivity isn't settled, since at 600 K the calculated widths of its phonons are on average 28.6% of their frequencies, counting none as over 100%, and we trust this perturbation theory only up to 8%. Without four-phonon scattering, whose calculated rates are unsure once they are so high, the mean width would be 8.3%. The fitted force constants give no imaginary phonon.", "The solution itself came to 0.89 W/(m K), as a mean over directions. That and the figures below may be far off, and count as no values. In our tests, crystals that were too anharmonic mostly came out at 0.4 to 0.9 times their measured conductivities, but CuI at 4 times. The force constants were fitted to the forces in 58 randomly displaced supercells, with Born charges found by perturbation theory with PBEsol+U, on the crystal as relaxed in that, with a U of 4.38 eV on Mo.", "By direction, the solution came to 0.87 W/(m K) along a, 1.05 along b and 0.76 along c, and its principal values are 0.70, 0.93 and 1.05. The lowest lies 30° from c.", "The heat capacity is 2.66 MJ/(m³ K). In displacements as large as classical thermal motion's, the cubic forces are 19% of the harmonic ones. The strongest bonds set that figure, which says little of a loosely held atom. Over all the modes, most of which carry little heat, the phonons' widths are on average 28.6% of their frequencies, and would be 8.3% without four-phonon scattering. Four-phonon collisions make 50% of the scattering of those that carry the heat.", "Half of the heat is carried by phonons below 198 cm⁻¹, and nine tenths below 1040, in a spectrum that reaches 1280 and whose widest gap runs from 684 to 973. Half is carried by free paths of over 0.32 nm, in modes that hold 7.3% of the heat capacity. Half is carried by phonons that are faster than 1.9 km/s, and half by those that live longer than 0.18 ps. These medians follow whichever modes still carry the heat, so more scattering can raise them.", "By frequency, in steps of 200 cm⁻¹ from zero, the shares of the heat are 51, 32, 4, 1, 0 and 11%, with 1% above 1200. By branch, counted from the lowest at each wavevector, the first 6 carry 10, 12, 3, 3, 3 and 4%, and the other 30 together 65%.", "These are the 8 modes with the largest shares of the heat on this mesh of 630 wavevectors, each with its number of equivalent wavevectors, its frequency, speed and lifetime, and their joint share: branch 2 at q = (0, 1/9, 0), ×2, 20 cm⁻¹, 3.2 km/s, 2.4 ps, 1.9%; branch 1 at q = (0, 1/9, 1/7), ×4, 19 cm⁻¹, 2.0 km/s, 2.6 ps, 1.4%; branch 2 at q = (1/5, 1/9, 1/7), ×4, 32 cm⁻¹, 2.4 km/s, 1.6 ps, 1.2%; branch 1 at q = (0, 1/9, 0), ×2, 15 cm⁻¹, 2.3 km/s, 2.8 ps, 1.1%; branch 2 at q = (1/5, 1/9, 0), ×4, 28 cm⁻¹, 2.4 km/s, 1.3 ps, 1.0%; branch 2 at q = (0, 1/9, 1/7), ×4, 22 cm⁻¹, 2.4 km/s, 1.2 ps, 0.9%; branch 1 at q = (1/5, 1/9, 0), ×4, 22 cm⁻¹, 2.2 km/s, 1.1 ps, 0.8%; branch 3 at q = (1/5, 0, 0), ×2, 34 cm⁻¹, 4.3 km/s, 0.45 ps, 0.8%. The modes nearest Γ also stand for the longer waves that the mesh misses, so their shares, and those of the lowest frequencies, depend on the mesh. The four-phonon rates are sampled at random, so the lifetime and share of a mode that is scattered mostly that way can be far off.", "It would be 48% higher without four-phonon scattering, the same with one isotope of each element, and the same by relaxation times, which treat every collision as resisting the flow. Tunnelling between modes gives 79% of it, or 0.71 W/(m K), which is left out of the shares of the heat above. In grains of 100 nm, whose walls scatter every phonon, it is 0.89 W/(m K), or 100% as much. That includes 0.71 W/(m K) of tunnelling, which was calculated again with the walls' scattering added to the modes' widths. Of the heat in those grains, tunnelling aside, half is carried below 199 cm⁻¹ and nine tenths below 1040, and the lowest three branches carry 25%. With tunnelling, the conductivity within such a grain is 0.87 W/(m K) along a, 1.05 along b and 0.76 along c. Tunnelling isn't calculated again for the mean values without four-phonon scattering and with one isotope of each element, but is held at 0.71 W/(m K).", "By the fitted force constants, the lowest optical mode at Γ is 39 cm⁻¹, moving the atoms mostly along b, with 70% of its kinetic energy on Ag and 16% on O; and the lowest mode of the waves that double the cell, at q = (0, 0, 1/2), is 4 cm⁻¹, moving the atoms mostly along b, with 63% of its kinetic energy on Ag and 37% on O (27% on O3). Under 40 cm⁻¹ the fit can be off by tens of cm⁻¹, and can hide a weak instability. A mode can be low because its atoms are heavy, so these shares needn't show which atom is held most loosely.", "At 600 K its phonons are strongly damped. Heat then also shifts their frequencies, which is left out, and can change the value by a third or more. The widths and the four-phonon share may be too high, and the conductivity too low, since the crystal has stiff bonds, with phonons up to 1280 cm⁻¹, and where such bonds swing, as in a molecular ion, this method can overstate four-phonon scattering.", "Its harmonic spectrum, by frozen waves, leaves it unsettled whether any mode is imaginary. The lowest came out at 7i cm⁻¹ at q = (0, 0, 1/2).", "The remaining notes are on the crystal's structure and ground state.", "The crystal's relaxation began in space group P-3m1 with 12 atoms in the primitive cell, and didn't keep that symmetry.", "The magnetic order is undecided, since an order that lay near or below parallel spins in rougher runs has no final run on this structure."]}, "run_times": {"this_property": ["Drawing of randomly displaced supercells: 2 s on 4 vCPUs (AMD EPYC).", "r²SCAN+U single point, 62 runs (spin-polarised): from 15 s (96 atoms, 2 k-points) to 69 s (120 atoms, 2×2×2 k-mesh) on 16 vCPUs, summing to 29 min.", "PBEsol+U single point, 2 runs (spin-polarised): 17 s (24 atoms, 32 k-points) and 19 s (12 atoms, 240 k-points) on 4 vCPUs (AMD EPYC).", "PBEsol+U single point (24 atoms, 120 k-points, spin-polarised): 15 s on 16 vCPUs (AMD EPYC).", "PBEsol+U relaxation (24 atoms, 32 k-points, spin-polarised, 9 steps): 20 s on 16 vCPUs (AMD EPYC).", "PBEsol+U single point with band energies, 2 runs (12 atoms, 240 k-points, spin-polarised): 14 s (bands at 71 k-points) and 16 s (bands at 132 k-points) on 16 vCPUs (AMD EPYC).", "PBEsol+U DFPT permittivity and Born charges with their ground state (12 atoms, 63 k-points, further k-points of its own for the field's response, spin-polarised): 20 s on 16 vCPUs (AMD EPYC).", "phono3py and FourPhonon, phonon Boltzmann transport with three-phonon scattering and randomly sampled four-phonon processes, after a fit of force constants to given forces (12 atoms, 630 three-phonon q-points): 6.0 min on 16 vCPUs (AMD EPYC).", "Together these used 9.7 vCPU-hours."]}}